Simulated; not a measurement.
{"step": "Ge• + HF → Ge–F + H", "site": "a dangling bond on Ge, backed by three Ge", "place": "1.5 Å into the Ge from interface 2, Ge(001) under GeO₂", "stack": "GeO₂ on Ge(001)", "series": ["a molecule that passivates one dangling bond and frees an H atom (at H102, a dangling bond on Ge, backed by three Ge) in a stack of GeO₂ on Ge(001), by the molecule", "the step X• + HF → X–F + H (X is the site's own atom), at the dangling bonds in a stack of GeO₂ on Ge(001)"], "model": "The clean cell has 193 atoms and is 11.4 × 11.4 Å in the plane. It repeats 18 Å of Ge and 11 Å of amorphous GeO₂, with no vacuum. In the plane the Ge has r²SCAN's lattice constant (a = 5.677 Å). The film is one small, fully bonded network of about 3.6 g/cm³, which stands in for the glass. The channel's atoms with one, two and three bonds to O number 4, 4 and 0 at interface 1, and 1, 4 and 3 at interface 2. The cell is one of 48 networks that were annealed by switching bonds under a model of springs, with six H atoms on chosen sorts of site. The learned potential PET-MAD relaxed the lowest, and r²SCAN chose among eight for a low energy, a clean gap, a small field in the channel and a usual density. The cell was aged until 47 anneals and pushes with PET-MAD proposed nothing that r²SCAN put 0.01 eV lower. r²SCAN then relaxed its atoms and its period. A real interface has many local structures, and this is only one.", "method": "Plane-wave PAW DFT in our DFT code, with waves that fade out about a cutoff of 510 eV and end at 561, the one k-point (¼, ¼, ¼) and 0.01 eV of Gaussian smearing. A model of springs sketched routes for this step, with its possible partners and the sides from which they meet. A learned potential followed those, and proposed 4 routes. The meta-GGA r²SCAN took a single point at each one's top, and relaxed the ends of the lowest 3, with all atoms free in a fixed lattice. It ran a climbing-image nudged elastic band of five inner images on 2 of them, and the one with about the lowest top is given, with a preference for the named bonds and for low ends. The screened hybrid HSE06 then relaxed that route's ends and band again. The values in the double range-separated hybrid HISS and the long-range corrected hybrid LC-ωPBE are single points on HSE06's structures. The values in r²SCAN+rVV10 and the GGA RPBE are single points on r²SCAN's structures. The periodic images of each stage's fitted dipole are removed by this study's own model of layered dielectrics. Every functional's start, top and end were solved with a search for lower electronic states. This is one step at one site of one model, and another mechanism can be lower. The energies have no vibrations, tunnelling or temperature.", "known_errors": "Against 10 measured activation energies of H₂'s reaction with dangling bonds and of the H's loss, with zero-point terms, HSE06 was 0.35 eV off on average (16% of their size). That missed our marks, but beat predicting no change between like cases. The others' mean misses were: HISS 0.36 eV (17%), r²SCAN 0.39 eV (18%). At the Si and Ge of a channel, its barriers counted from H₂ in the gas were on average 0.33 eV too low (21%), and its energies to free an H atom 0.48 eV too high (18%). Some of the measured barriers count from H₂ dissolved in the oxide, which could move that first error by 0.1 eV (6%) either way. Those are all in Si, SiGe, SiC or SiO₂, and no other material's, passivant's or step's energy was checked. In 162 cases drawn at random, a wider search from another seed found a top over 0.1 eV lower in r²SCAN for 11, by up to 1.05 eV (65% of its barrier). In 124 cases, VASP's r²SCAN barrier on the same structures differed by 0.01 eV on average (0.9%). A site alone was relaxed once from the clean stack's structure, with no search for lower forms. ", "notes": ["In HSE06 and r²SCAN the H that is given off ends bonded to Ge3 and Ge4, and not as a free atom.", "In HSE06 the path passes a well of at least 0.32 eV, so it is more than one step, and only one of its tops was climbed.", "In r²SCAN the path passes a well of at least 0.35 eV, so it is more than one step, and only one of its tops was climbed.", "In r²SCAN another route's start, with the reactants placed otherwise, lies 0.12 eV under this one's, so the barrier from there is that much higher."], "conventions": "The reaction energy is the end's less the start's. Each is this route's own local minimum, with the reactants or the products side by side, and their lowest form can lie well under it. Atoms keep their numbers in the clean stack, but for added ones and the site's own H, which follow those, and z runs across the layers. Each near atom is given in one periodic image, so a bond may cross the cell's edge. An IAO charge is an atom's charge in our DFT code's intrinsic atomic orbitals.", "bonds_in_HSE06": {"broken": ["Ge3–Ge4", "F194–H195"], "formed": ["Ge3–H195", "Ge4–F194", "Ge4–H195"]}, "barrier_eV": {"HSE06": 1.27, "HISS": 1.21, "LC-ωPBE": 1.08, "r²SCAN": 1.15, "r²SCAN+rVV10": 1.16, "RPBE": 1.37}, "reverse_barrier_eV": {"HSE06": 0.63, "HISS": 0.71, "LC-ωPBE": 0.71, "r²SCAN": 0.6, "r²SCAN+rVV10": 0.58, "RPBE": 0.54}, "reaction_energy_eV": {"HSE06": 0.63, "HISS": 0.5, "LC-ωPBE": 0.37, "r²SCAN": 0.55, "r²SCAN+rVV10": 0.58, "RPBE": 0.83}, "eV over the neutral dangling bond alone and HF in the gas": {"start": {"HSE06": 0.11, "HISS": 0.08, "LC-ωPBE": 0.1, "r²SCAN": -0.1, "r²SCAN+rVV10": -0.26, "RPBE": 0.47}, "top": {"HSE06": 1.38, "HISS": 1.29, "LC-ωPBE": 1.19, "r²SCAN": 1.05, "r²SCAN+rVV10": 0.9, "RPBE": 1.84}, "end": {"HSE06": 0.75, "HISS": 0.58, "LC-ωPBE": 0.47, "r²SCAN": 0.45, "r²SCAN+rVV10": 0.32, "RPBE": 1.3}}, "eV over the neutral passivated site alone and a free H atom": {"start": {"HSE06": -1.72, "HISS": -1.61, "LC-ωPBE": -1.4, "r²SCAN": -1.81, "r²SCAN+rVV10": -1.88, "RPBE": -1.75}, "top": {"HSE06": -0.45, "HISS": -0.4, "LC-ωPBE": -0.32, "r²SCAN": -0.66, "r²SCAN+rVV10": -0.73, "RPBE": -0.38}, "end": {"HSE06": -1.09, "HISS": -1.11, "LC-ωPBE": -1.03, "r²SCAN": -1.26, "r²SCAN+rVV10": -1.3, "RPBE": -0.92}}, "reaction_energy_between_the_separated_parts_eV": {"HSE06": 1.83, "HISS": 1.69, "LC-ωPBE": 1.5, "r²SCAN": 1.71, "r²SCAN+rVV10": 1.62, "RPBE": 2.22}, "agreement_of_the_functionals": {"spread_of_the_barrier": "0.29 eV, or 23% of HSE06's barrier", "all_give_the_reaction_energy_one_sign": true}, "paths": {"HSE06": {"distance_along_it_angstrom": [0.0, 1.88, 3.56, 4.98, 7.01, 8.54, 10.26], "uncorrected_energy_eV": [0.0, 0.19, 0.86, 0.55, 0.72, 1.27, 0.64], "lengths_angstrom": {"Ge3–Ge4": [2.59, 2.52, 2.52, 2.47, 2.46, 2.99, 3.42], "Ge3–H195": [3.69, 4.03, 3.9, 3.38, 2.94, 2.42, 1.7], "Ge4–F194": [2.87, 1.84, 1.83, 1.76, 1.76, 1.78, 1.76], "Ge4–H195": [2.87, 2.89, 2.18, 1.53, 1.54, 1.56, 1.74], "F194–H195": [0.96, 1.48, 2.4, 2.62, 2.58, 2.46, 2.4]}}, "r²SCAN": {"distance_along_it_angstrom": [0.0, 2.08, 4.21, 5.7, 7.9, 9.73, 11.48], "uncorrected_energy_eV": [0.0, 0.18, 0.82, 0.47, 0.47, 1.16, 0.55], "lengths_angstrom": {"Ge3–Ge4": [2.59, 2.52, 2.5, 2.45, 2.44, 3.02, 3.42], "Ge3–H195": [3.69, 4.01, 3.73, 3.28, 2.93, 2.43, 1.7], "Ge4–F194": [2.91, 1.83, 1.83, 1.76, 1.76, 1.79, 1.77], "Ge4–H195": [2.88, 2.9, 1.92, 1.53, 1.54, 1.55, 1.73], "F194–H195": [0.97, 1.55, 2.74, 2.62, 2.67, 2.47, 2.42]}}}, "hydrogen's_vibrations_in_r²SCAN": {"moving_atoms_with_all_others_held": ["H195"], "harmonic_modes_per_cm": {"start": [803, 991, 2934], "top": [431, 662, 1887], "end": [521, 633, 1295]}, "note": "The top's unstable mode needs atoms that are held here, so it isn't among these, and the top's zero-point term keeps a mode too many.", "zero_point_energy_to_add_eV": {"barrier": {"H": -0.108, "D": -0.077}, "reverse_barrier": {"H": 0.033, "D": 0.023}, "reaction_energy": {"H": -0.141, "D": -0.1}}}, "rates": {"about": "Estimates as (kT/h) exp(−barrier/kT), with any zero-point term above, and with no entropy or tunnelling. They are for atoms that already lie as at that end, so the supply of a reactant isn't in them. A barrier under 0.15 eV has none, nor has a path with no top between its ends, or an end that is held or that lies over a dip. The isotope ratio is from the harmonic partition functions of the modes above. An error of 0.1 eV is a factor of 18 at 125 °C, and of 6 at 400 °C.", "forward at 125 °C": {"log10_per_second": {"HSE06": -1.8, "HISS": -1.0, "LC-ωPBE": 0.6, "r²SCAN": -0.3, "r²SCAN+rVV10": -0.4, "RPBE": -3.1}, "spread_in_decades": 3.7, "rate_over_that_with_D_for_every_moving_H": 2.2}, "forward at 400 °C": {"log10_per_second": {"HSE06": 4.4, "HISS": 4.9, "LC-ωPBE": 5.9, "r²SCAN": 5.3, "r²SCAN+rVV10": 5.3, "RPBE": 3.7}, "spread_in_decades": 2.2, "rate_over_that_with_D_for_every_moving_H": 1.5}, "reverse at 125 °C": {"log10_per_second": {"HSE06": 4.5, "HISS": 3.5, "LC-ωPBE": 3.5, "r²SCAN": 4.9, "r²SCAN+rVV10": 5.2, "RPBE": 5.7}, "spread_in_decades": 2.2, "rate_over_that_with_D_for_every_moving_H": 0.8}, "reverse at 400 °C": {"log10_per_second": {"HSE06": 8.2, "HISS": 7.6, "LC-ωPBE": 7.6, "r²SCAN": 8.4, "r²SCAN+rVV10": 8.6, "RPBE": 8.9}, "spread_in_decades": 1.3, "rate_over_that_with_D_for_every_moving_H": 0.9}}, "electrons_in_HSE06": {"gap of Ge, eV": 0.67, "start": {"iao_charges": {"F194": -0.51, "H195": 0.44, "Ge4": 0.11}, "hirshfeld_spins": {"Ge4": 0.46}, "localised orbitals over the valence edge of Ge": [{"eV": -0.52, "spin": "up", "filling": 1.0, "largest_shares": {"Ge4": 0.3, "Ge15": 0.06, "Ge10": 0.05}}, {"eV": 0.56, "spin": "down", "filling": 0.0, "largest_shares": {"Ge4": 0.25, "Ge3": 0.06, "Ge10": 0.06, "Ge15": 0.06}}]}, "top": {"iao_charges": {"F194": -0.51, "H195": -0.04, "Ge4": 0.56}, "hirshfeld_spins": {"Ge3": 0.32, "H195": 0.07, "Ge12": 0.07, "Ge4": 0.06}, "localised orbitals over the valence edge of Ge": [{"eV": 0.63, "spin": "down", "filling": 0.0, "largest_shares": {"Ge3": 0.2, "H195": 0.09, "Ge12": 0.06, "Ge4": 0.05}}]}, "end": {"iao_charges": {"F194": -0.5, "H195": -0.08, "Ge4": 0.59}, "hirshfeld_spins": {"Ge4": 0.2, "Ge3": 0.2, "Ge10": 0.06, "Ge128": 0.05}, "localised orbitals over the valence edge of Ge": [{"eV": 0.2, "spin": "up", "filling": 1.0, "largest_shares": {"Ge4": 0.14, "Ge3": 0.13, "H195": 0.12, "Ge10": 0.05}}]}}, "ends_in_HSE06": {"start": [{"atom": "F194", "bonds_angstrom": {"H195": 0.964}}, {"atom": "H195", "bonds_angstrom": {"F194": 0.964}}, {"atom": "Ge4", "bonds_angstrom": {"Ge15": 2.479, "Ge10": 2.497, "Ge3": 2.589}, "bond_angles_degrees": [102.7, 110.1, 111.0]}], "end": [{"atom": "F194", "bonds_angstrom": {"Ge4": 1.763}}, {"atom": "H195", "bonds_angstrom": {"Ge3": 1.696, "Ge4": 1.738}, "bond_angles_degrees": [171.0]}, {"atom": "Ge4", "bonds_angstrom": {"H195": 1.738, "F194": 1.763, "Ge15": 2.403, "Ge10": 2.432}, "bond_angles_degrees": [86.6, 102.3, 105.5, 112.7, 118.2, 127.1]}]}, "near_atoms_in_HSE06_angstrom": {"start": {"H195": [0.75, 0.3, -1.96], "Ge4": [1.25, -0.18, 0.83], "Ge3": [-0.58, -1.99, 0.6], "F194": [0.66, -0.66, -1.94], "O171": [1.05, 1.74, -1.75], "Ge10": [0.43, 1.77, 2.15], "Ge120": [-0.49, 2.6, -2.1], "O169": [-1.48, 1.38, -2.8], "Ge11": [-2.41, -1.06, 2.03], "Ge128": [-1.34, -2.48, -1.84], "Ge19": [-1.12, 0.44, 3.54], "O178": [-2.41, -1.24, -2.47], "Ge123": [2.83, 1.87, -1.63], "O163": [-0.15, -2.84, -3.09], "Ge15": [3.13, -1.02, 2.21], "O154": [3.16, 2.47, -0.05], "Ge12": [0.31, -3.77, 2.12], "O173": [3.28, -2.5, -1.93], "O162": [3.68, 0.33, -1.7], "Ge20": [1.76, -2.48, 3.63], "Ge113": [3.94, -1.09, -2.69], "O175": [0.12, -0.53, -5.02], "O132": [2.91, -0.88, -4.06], "Ge109": [0.05, -2.26, -4.72], "Ge111": [3.84, -3.65, -0.74], "Ge7": [4.83, -2.3, 1.03], "O151": [1.91, 1.7, -4.99]}, "top, those over 0.1 Å from the start": {"H195": [0.0, 0.0, 0.0], "Ge4": [1.23, 0.03, 0.95], "Ge3": [-0.74, -2.2, 0.66], "F194": [2.44, -0.03, -0.36], "O171": [1.13, 1.64, -1.76], "Ge10": [0.44, 1.95, 2.25], "Ge120": [-0.41, 2.4, -2.08], "O169": [-1.43, 1.15, -2.7], "Ge128": [-1.45, -2.48, -1.81], "O178": [-2.67, -1.31, -2.24], "O163": [-0.09, -2.41, -2.93], "Ge15": [3.02, -1.1, 2.33], "Ge12": [0.27, -3.86, 2.19], "O173": [3.35, -2.38, -1.92], "O162": [4.11, 0.56, -2.0], "Ge20": [1.67, -2.55, 3.71], "Ge113": [4.08, -1.02, -2.73], "Ge109": [0.07, -2.14, -4.65]}, "end, those over 0.1 Å from the start": {"H195": [0.23, -1.06, 0.79], "Ge4": [1.52, 0.03, 1.2], "Ge3": [-0.93, -2.28, 0.58], "F194": [2.06, -0.14, -0.47], "Ge10": [0.44, 1.96, 2.2], "Ge120": [-0.47, 2.49, -2.1], "O169": [-1.49, 1.25, -2.75], "Ge128": [-1.56, -2.51, -1.88], "O178": [-2.68, -1.26, -2.37], "O163": [-0.16, -2.49, -2.96], "Ge15": [3.29, -1.05, 2.42], "O162": [3.99, 0.5, -1.93], "Ge109": [0.01, -2.16, -4.67]}}, "other_routes_in_r²SCAN": ["Its top lies 0.13 eV under the given one's, and in it Ge3–F194 also forms and Ge4–F194 doesn't change as named."], "run_times": ["r²SCAN relaxation in our DFT code (193 atoms): 119 s on 16 vCPUs (AMD EPYC).", "r²SCAN single point with a search for lower states in our DFT code, 6 runs (192 to 194 atoms): 159 to 833 s each on 16 vCPUs (AMD EPYC, Intel Xeon, Intel Xeon Platinum 8375C).", "sketches of the reaction's routes from a model of springs: 5 s on 2 vCPUs (Intel Xeon).", "searches for saddles and their ends with a learned potential, and not DFT (194 atoms): 107 s on one shared H100.", "r²SCAN single point in our DFT code, 4 runs (194 atoms): 99 to 155 s each on 16 vCPUs (AMD EPYC).", "r²SCAN relaxation of a reaction's end in our DFT code, 8 runs (192 to 194 atoms): 194 to 703 s each on 16 vCPUs (AMD EPYC, Intel Xeon).", "r²SCAN elastic band in our DFT code, 2 runs (194 atoms): 3,165 to 6,916 s each on 32 vCPUs (Intel Xeon).", "HSE06 relaxation in our DFT code (193 atoms): 317 s on 32 vCPUs (AMD EPYC).", "HSE06 single point with a search for lower states in our DFT code, 2 runs (192 to 193 atoms): 40 to 48 s each on one H200.", "HSE06 relaxation of a reaction's end in our DFT code, 3 runs (193 to 194 atoms): 288 to 1,106 s each on 32 vCPUs (AMD EPYC, Intel Xeon).", "HSE06 elastic band in our DFT code (194 atoms): 19,049 s on 60 vCPUs (Intel Xeon).", "HSE06 single point with a search for lower states in our DFT code, 4 runs (193 to 194 atoms): 800 to 1,659 s each on 32 vCPUs (AMD EPYC, AMD EPYC 9755, Intel Xeon).", "HSE06 relaxation of a reaction's end in our DFT code (192 atoms): 25 s on one H200.", "HISS single point with a search for lower states in our DFT code, 4 runs (193 to 194 atoms): 923 to 1,357 s each on 32 vCPUs (AMD EPYC, Intel Xeon).", "HISS single point with a search for lower states in our DFT code, 2 runs (192 to 193 atoms): 60 s each on one H200.", "RPBE single point with a search for lower states in our DFT code, 6 runs (192 to 194 atoms): 150 to 804 s each on 16 vCPUs (AMD EPYC, Intel Xeon).", "r²SCAN+rVV10 single point with a search for lower states in our DFT code, 6 runs (192 to 194 atoms): 157 to 431 s each on 16 vCPUs (AMD EPYC, Intel Xeon, Intel Xeon 6975P-C).", "LC-ωPBE single point with a search for lower states in our DFT code, 4 runs (193 to 194 atoms): 2,499 to 6,304 s each on 32 vCPUs (AMD EPYC, AMD EPYC 9755, Intel Xeon).", "LC-ωPBE single point with a search for lower states in our DFT code, 2 runs (192 to 193 atoms): 90 to 115 s each on one H200.", "r²SCAN displacements of hydrogen in our DFT code, 3 runs (194 atoms): 442 to 2,314 s each on 16 vCPUs (AMD EPYC, Intel Xeon)."]}